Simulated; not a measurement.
{"series": "recombinative desorption, as the cover of the other sites changes (reaction: Cl* + H* → HCl(g); crystal: Si; face: (001)-2×1; at the two atoms of one dimer (Si–Cl and Si–H))", "what_changes": "the cover of the other sites", "about": "These values are gathered from the members' own records, and the series may have further members that aren't given here. A pair of members is compared in the methods that have both. The methods disagree on it if two put it in opposite orders, each by more than any stated margin, and it's otherwise too close to tell if one is within that margin. Signs are counted likewise. A percentage is null where the mean size is within the margin. Agreement between methods doesn't show that they're right.", "quantities": [{"quantity": "the largest rise on the whole way from the reactants to the products, any desorption included, in eV", "methods_and_checks": [{"for": ["Cl", "H"], "about": "Plane-wave PAW DFT on slabs in the DFT code, with no zero-point terms. A learned potential proposed the structures, r²SCAN+rVV10 converged them, and any other method is a single point on those. This sort of step missed our check against measurements. Against 6 measured barriers to the desorption of H₂ from Si, Ge and diamond, and of HCl and HBr from Ge, with zero-point terms added and the lowest of our mechanisms for each, r²SCAN+rVV10 was off by 0.33 eV on average (15% of their mean size), and too high in 4. On the same structures the error was 0.34 eV (15%) in HSE06-D3(BJ), 0.43 eV (19%) in rev-vdW-DF2, 0.49 eV (21%) in RPBE. Of 8 differences over 0.3 eV between those cases, r²SCAN+rVV10 had the right sign in 8, and was off by 0.63 eV (39%) on average. Most of the references rest on desorption peaks with an assumed prefactor, and are uncertain by about 15%. The largest misses, on diamond, are each for one mechanism. RPBE has no dispersion term, so can put a state that dispersion binds, as it does a large adsorbed molecule, far too high. The methods' agreement is therefore also counted without it. A value “on a cluster” is a hybrid's on the slab, corrected to the named method on a cluster that is cut from it, and so isn't independent of that hybrid's."}, {"for": ["none"], "about": "Plane-wave PAW DFT on slabs in the DFT code, with no zero-point terms. A learned potential proposed the structures, r²SCAN+rVV10 converged them, and any other method is a single point on those. This sort of step missed our check against measurements. Against 6 measured barriers to the desorption of H₂ from Si, Ge and diamond, and of HCl and HBr from Ge, with zero-point terms added and the lowest of our mechanisms for each, r²SCAN+rVV10 was off by 0.33 eV on average (15% of their mean size), and too high in 4. On the same structures the error was 0.34 eV (15%) in HSE06-D3(BJ), 0.43 eV (19%) in rev-vdW-DF2, 0.49 eV (21%) in RPBE. Of 8 differences over 0.3 eV between those cases, r²SCAN+rVV10 had the right sign in 8, and was off by 0.63 eV (39%) on average. Most of the references rest on desorption peaks with an assumed prefactor, and are uncertain by about 15%. The largest misses, on diamond, are each for one mechanism. RPBE has no dispersion term, so can put a state that dispersion binds, as it does a large adsorbed molecule, far too high. The methods' agreement is therefore also counted without it."}], "members": [{"member": "Cl", "note": "Its own record lists a doubt.", "r²SCAN+rVV10": 3.04, "CCSD(T) on a cluster": 2.96, "HSE06-D3(BJ)": 2.99, "rev-vdW-DF2": 2.78, "RPBE": 2.37, "ωB97M-V on a cluster": 3.08}, {"member": "H", "note": "No saddle was found.", "r²SCAN+rVV10": 3.07, "CCSD(T) on a cluster": 2.99, "HSE06-D3(BJ)": 3.02, "rev-vdW-DF2": 2.82, "RPBE": 2.5, "ωB97M-V on a cluster": 3.12}, {"member": "none", "note": "No saddle was found.", "r²SCAN+rVV10": 2.92, "HSE06-D3(BJ)": 2.85, "rev-vdW-DF2": 2.66, "RPBE": 2.31}], "agreement": {"margin": 0.03, "all methods but CCSD(T) on a cluster and RPBE and ωB97M-V on a cluster": {"on_each_member's_sign": {"agree": 3, "disagree": 0}, "on_each_pair's_order": {"agree": 2, "disagree": 0, "too_close_to_tell": 1}}, "all methods": {"on_each_member's_sign": {"agree": 3, "disagree": 0}, "on_each_pair's_order": {"agree": 2, "disagree": 0, "too_close_to_tell": 1}}, "HSE06-D3(BJ) against r²SCAN+rVV10": {"on_each_member's_sign": {"agree": 3, "disagree": 0}, "on_each_pair's_order": {"agree": 2, "disagree": 0, "too_close_to_tell": 1}, "mean_difference": -0.0567, "mean_absolute_difference_as_percent_of_the_mean_size": 1.9, "mean_absolute_difference_in_changes_between_members_as_percent_of_their_mean_size": 13.3}, "rev-vdW-DF2 against r²SCAN+rVV10": {"on_each_member's_sign": {"agree": 3, "disagree": 0}, "on_each_pair's_order": {"agree": 2, "disagree": 0, "too_close_to_tell": 1}, "mean_difference": -0.257, "mean_absolute_difference_as_percent_of_the_mean_size": 8.5, "mean_absolute_difference_in_changes_between_members_as_percent_of_their_mean_size": 6.7}, "RPBE against r²SCAN+rVV10": {"on_each_member's_sign": {"agree": 3, "disagree": 0}, "on_each_pair's_order": {"agree": 2, "disagree": 0, "too_close_to_tell": 1}, "mean_difference": -0.617, "mean_absolute_difference_as_percent_of_the_mean_size": 20.5, "mean_absolute_difference_in_changes_between_members_as_percent_of_their_mean_size": 66.7}, "CCSD(T) on a cluster against r²SCAN+rVV10": {"on_each_member's_sign": {"agree": 2, "disagree": 0}, "on_each_pair's_order": {"agree": 0, "disagree": 0, "too_close_to_tell": 1}, "mean_difference": -0.08, "mean_absolute_difference_as_percent_of_the_mean_size": 2.6, "mean_absolute_difference_in_changes_between_members_as_percent_of_their_mean_size": null}, "ωB97M-V on a cluster against r²SCAN+rVV10": {"on_each_member's_sign": {"agree": 2, "disagree": 0}, "on_each_pair's_order": {"agree": 0, "disagree": 0, "too_close_to_tell": 1}, "mean_difference": 0.045, "mean_absolute_difference_as_percent_of_the_mean_size": 1.5, "mean_absolute_difference_in_changes_between_members_as_percent_of_their_mean_size": null}}}, {"quantity": "the reaction energy, in eV", "methods_and_checks": [{"for": ["Cl", "H"], "about": "Plane-wave PAW DFT on slabs in the DFT code, with no zero-point terms. A learned potential proposed the structures, r²SCAN+rVV10 converged them, and any other method is a single point on those. This sort of step missed our check against measurements. Against 6 measured barriers to the desorption of H₂ from Si, Ge and diamond, and of HCl and HBr from Ge, with zero-point terms added and the lowest of our mechanisms for each, r²SCAN+rVV10 was off by 0.33 eV on average (15% of their mean size), and too high in 4. On the same structures the error was 0.34 eV (15%) in HSE06-D3(BJ), 0.43 eV (19%) in rev-vdW-DF2, 0.49 eV (21%) in RPBE. Of 8 differences over 0.3 eV between those cases, r²SCAN+rVV10 had the right sign in 8, and was off by 0.63 eV (39%) on average. Most of the references rest on desorption peaks with an assumed prefactor, and are uncertain by about 15%. The largest misses, on diamond, are each for one mechanism. RPBE has no dispersion term, so can put a state that dispersion binds, as it does a large adsorbed molecule, far too high. The methods' agreement is therefore also counted without it. A value “on a cluster” is a hybrid's on the slab, corrected to the named method on a cluster that is cut from it, and so isn't independent of that hybrid's."}, {"for": ["none"], "about": "Plane-wave PAW DFT on slabs in the DFT code, with no zero-point terms. A learned potential proposed the structures, r²SCAN+rVV10 converged them, and any other method is a single point on those. This sort of step missed our check against measurements. Against 6 measured barriers to the desorption of H₂ from Si, Ge and diamond, and of HCl and HBr from Ge, with zero-point terms added and the lowest of our mechanisms for each, r²SCAN+rVV10 was off by 0.33 eV on average (15% of their mean size), and too high in 4. On the same structures the error was 0.34 eV (15%) in HSE06-D3(BJ), 0.43 eV (19%) in rev-vdW-DF2, 0.49 eV (21%) in RPBE. Of 8 differences over 0.3 eV between those cases, r²SCAN+rVV10 had the right sign in 8, and was off by 0.63 eV (39%) on average. Most of the references rest on desorption peaks with an assumed prefactor, and are uncertain by about 15%. The largest misses, on diamond, are each for one mechanism. RPBE has no dispersion term, so can put a state that dispersion binds, as it does a large adsorbed molecule, far too high. The methods' agreement is therefore also counted without it."}], "members": [{"member": "Cl", "note": "Its own record lists a doubt.", "r²SCAN+rVV10": 3.04, "CCSD(T) on a cluster": 2.96, "HSE06-D3(BJ)": 2.99, "rev-vdW-DF2": 2.78, "RPBE": 2.37, "ωB97M-V on a cluster": 3.08}, {"member": "H", "r²SCAN+rVV10": 3.07, "CCSD(T) on a cluster": 2.99, "HSE06-D3(BJ)": 3.02, "rev-vdW-DF2": 2.82, "RPBE": 2.5, "ωB97M-V on a cluster": 3.12}, {"member": "none", "r²SCAN+rVV10": 2.92, "HSE06-D3(BJ)": 2.85, "rev-vdW-DF2": 2.66, "RPBE": 2.31}], "agreement": {"margin": 0.03, "all methods but CCSD(T) on a cluster and RPBE and ωB97M-V on a cluster": {"on_each_member's_sign": {"agree": 3, "disagree": 0}, "on_each_pair's_order": {"agree": 2, "disagree": 0, "too_close_to_tell": 1}}, "all methods": {"on_each_member's_sign": {"agree": 3, "disagree": 0}, "on_each_pair's_order": {"agree": 2, "disagree": 0, "too_close_to_tell": 1}}, "HSE06-D3(BJ) against r²SCAN+rVV10": {"on_each_member's_sign": {"agree": 3, "disagree": 0}, "on_each_pair's_order": {"agree": 2, "disagree": 0, "too_close_to_tell": 1}, "mean_difference": -0.0567, "mean_absolute_difference_as_percent_of_the_mean_size": 1.9, "mean_absolute_difference_in_changes_between_members_as_percent_of_their_mean_size": 13.3}, "rev-vdW-DF2 against r²SCAN+rVV10": {"on_each_member's_sign": {"agree": 3, "disagree": 0}, "on_each_pair's_order": {"agree": 2, "disagree": 0, "too_close_to_tell": 1}, "mean_difference": -0.257, "mean_absolute_difference_as_percent_of_the_mean_size": 8.5, "mean_absolute_difference_in_changes_between_members_as_percent_of_their_mean_size": 6.7}, "RPBE against r²SCAN+rVV10": {"on_each_member's_sign": {"agree": 3, "disagree": 0}, "on_each_pair's_order": {"agree": 2, "disagree": 0, "too_close_to_tell": 1}, "mean_difference": -0.617, "mean_absolute_difference_as_percent_of_the_mean_size": 20.5, "mean_absolute_difference_in_changes_between_members_as_percent_of_their_mean_size": 66.7}, "CCSD(T) on a cluster against r²SCAN+rVV10": {"on_each_member's_sign": {"agree": 2, "disagree": 0}, "on_each_pair's_order": {"agree": 0, "disagree": 0, "too_close_to_tell": 1}, "mean_difference": -0.08, "mean_absolute_difference_as_percent_of_the_mean_size": 2.6, "mean_absolute_difference_in_changes_between_members_as_percent_of_their_mean_size": null}, "ωB97M-V on a cluster against r²SCAN+rVV10": {"on_each_member's_sign": {"agree": 2, "disagree": 0}, "on_each_pair's_order": {"agree": 0, "disagree": 0, "too_close_to_tell": 1}, "mean_difference": 0.045, "mean_absolute_difference_as_percent_of_the_mean_size": 1.5, "mean_absolute_difference_in_changes_between_members_as_percent_of_their_mean_size": null}}}]}